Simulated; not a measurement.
{"material": "amorphous SiO₂/largely crystalline HfO₂ with an oxide layer of 50% La and 50% Y", "family": "dipole layers between amorphous silica and largely crystalline hafnia", "design": {"dopant": "Y", "codopant": "La", "share": 50}, "added_cations_1e14_per_cm2": {"La": 3.63, "Y": 3.63}, "method": "Learned potentials made this structure. NEP89 quenched the two films, and PET-MAD relaxed them, and then, with every mass set to 25 u, melted the middle of the stack at 5000 K, held it at 3200 K for 4.5 ps, cooled it to 1400 K in 9 ps and then to 100 K, and relaxed it. r²SCAN at 500 eV (PAW, Γ point, dipole correction) then relaxed it for up to 12 steps, towards 0.12 eV/Å. Atoms tagged 0 stayed where the potentials put them, and those tagged 2 moved as one body. The undoped stacks' and crystalline oxides' values were calculated beforehand in the DFT code, with the same PAW files. A threshold shift is the vacuum step of a blank, which is the same stack with a layer of HfO₂, less this stack's.", "check_against_measurements": "This method missed its check: for six elements, differences between mean shifts were 0.32 V off, where 0.25 was allowed and predicting no change gives 0.44. That supports a large change's direction, and not its size. The other quantities are unchecked. Measured with Y alone, in other stacks: −0.14 V for 0.1 nm of its oxide, and −0.22 V for 0.7 nm (Zheng et al., IEEE Transactions on Electron Devices, 2022).", "limits": "There is no silicon channel, gate metal or fixed charge, and the layer was put at the interface by hand. The potentials have no explicit long-range electrostatics. PET-MAD's energies favour large dipoles more than r²SCAN's do, so it probably exaggerates differences between layers. The slab's free faces can set its gap. The melt's height is fixed by an assumed volume for each oxide, which the added thickness mostly repeats.", "note": "This is one small glass. Its step scatters from glass to glass by 0.6 to 1.2 V, depending on the layer, so only the mean of many is a prediction. A state's shares are as the DFT code divides it among the atoms, and another division would give other shares.", "zero_of_the_shifts": "The blank only adds HfO₂ to HfO₂, which should shift nothing, yet its vacuum step lies 0.26 ± 0.05 V from that of the stack with no layer, for an unknown cause. So the zero of these shifts is unsure by about that much, and those from the blank were mostly more negative than the measured ones.", "threshold_shift_of_all_cells_V": {"mean": -0.47, "standard_error": 0.073, "cells": 127, "mean_from_the_stack_with_no_layer": -0.209}, "r2SCAN": {"vacuum_step_hafnia_less_silica_eV": -0.728, "slab_gap_eV": 4.317, "highest_filled_state_shares": {"Si": 0.0, "O": 0.95, "Hf": 0.04, "Y": 0.0, "La": 0.0}, "lowest_empty_state_shares": {"Si": 0.02, "O": 0.53, "Hf": 0.29, "Y": 0.02, "La": 0.15}, "threshold_shift_V": -0.898, "largest_force_left_eV_per_angstrom": 0.118, "dopants": {"La": {"effective_coordination_number": 5.82, "oxygen_bond_angstrom": 2.45, "share_of_its_oxygens_on_Si": 0.43, "share_of_its_oxygens_on_Hf": 0.57}, "Y": {"effective_coordination_number": 5.78, "oxygen_bond_angstrom": 2.276, "share_of_its_oxygens_on_Si": 0.79, "share_of_its_oxygens_on_Hf": 0.32}}, "Si_O_Si_bridges": 39, "oxygens_on_one_Si": 19, "O_O_bonds": 0}, "structure_from_the_learned_potentials": {"cell_angstrom": [10.5, 10.5, 29.0], "elements": "Si Si O O Si O O Si O Si Si Si O O O O Si Si O O O O Si O O O O O Si O Si O O O O O Si O Si O Si O O O O O O O O O Si O Si Si Si Si O Si O O O O O Si Si O O O O O O Si O O O O O O Hf O O O O O Hf O O Hf O Hf O O Hf O O O Hf Hf O Hf Hf O O Hf O O O O Hf Hf O Hf Hf Hf O O O O Hf O O O O O O O Hf O Hf Hf O O Hf O O O O Hf Hf Hf O Hf O O Y La O O O O Y La O Y O O Y La O O O O O La", "tags": "10011110111001011101001010100101101010011100011111101000111000010011101011221221211222222111112112122221121222212121111222111111212221212121112211111111111111111111", "positions_angstrom": [[5.549, 3.815, 15.9], [10.06, 7.42, 6.119], [2.42, 7.739, 7.258], [3.65, 8.212, 9.632], [9.681, 10.356, 15.968], [0.782, 3.37, 9.403], [6.331, 5.42, 10.114], [6.4, 3.985, 6.666], [5.679, 10.41, 10.431], [2.02, 0.683, 15.191], [8.596, 2.374, 11.215], [7.18, 6.887, 5.813], [9.618, 8.591, 7.171], [4.902, 1.154, 12.681], [2.889, 2.609, 8.182], [0.841, 9.496, 9.82], [1.162, 2.586, 10.805], [7.638, 4.776, 9.37], [6.654, 5.325, 5.723], [8.756, 5.911, 9.525], [2.307, 5.9, 5.462], [6.117, 7.909, 5.082], [4.951, 5.082, 10.898], [0.992, 3.598, 6.656], [4.093, 4.219, 9.844], [8.722, 7.001, 5.254], [0.14, 7.124, 10.634], [6.251, 1.048, 8.23], [8.091, 9.01, 7.536], [5.272, 4.299, 12.266], [3.432, 8.661, 8.108], [1.98, 1.209, 10.372], [4.541, 8.949, 12.134], [0.709, 1.144, 8.103], [8.102, 3.495, 10.192], [4.889, 4.062, 7.235], [9.295, 6.317, 11.007], [2.571, 5.163, 7.936], [4.986, 8.916, 5.708], [2.16, 8.144, 11.799], [1.623, 0.225, 9.102], [10.379, 9.011, 12.422], [0.806, 8.001, 5.215], [0.138, 6.085, 6.88], [6.625, 2.439, 6.085], [8.002, 2.707, 12.675], [8.004, 1.045, 10.491], [5.85, 5.352, 16.621], [2.073, 1.949, 14.263], [8.186, 7.172, 11.86], [3.683, 7.942, 11.216], [2.778, 10.134, 8.101], [0.692, 8.549, 11.11], [1.266, 2.675, 7.991], [3.678, 4.028, 8.302], [6.469, 0.862, 6.605], [9.552, 5.027, 11.96], [5.46, 10.288, 12.029], [4.576, 0.92, 19.019], [7.447, 4.266, 7.865], [7.717, 10.283, 6.549], [4.834, 8.659, 7.314], [3.55, 8.438, 5.021], [6.944, 0.303, 9.524], [1.484, 5.181, 6.711], [7.299, 7.582, 7.299], [1.978, 3.385, 11.943], [7.779, 9.496, 9.033], [10.202, 2.199, 11.447], [5.354, 0.035, 5.68], [4.218, 6.443, 11.39], [2.321, 7.546, 5.643], [4.358, 9.003, 17.99], [4.787, 4.012, 19.772], [3.53, 4.192, 23.928], [5.975, 7.686, 23.976], [9.578, 10.237, 17.578], [6.295, 5.934, 22.164], [7.412, 0.686, 22.444], [1.46, 7.41, 16.217], [3.574, 5.931, 21.967], [5.083, 2.07, 15.284], [2.746, 7.692, 20.255], [8.828, 9.434, 21.967], [7.412, 4.186, 22.45], [8.782, 7.687, 23.924], [3.529, 0.687, 23.919], [2.163, 7.684, 22.445], [5.97, 0.682, 23.968], [6.281, 4.773, 18.552], [7.898, 7.472, 20.339], [2.317, 0.706, 20.304], [0.762, 0.9, 18.443], [8.174, 5.326, 18.104], [8.776, 0.688, 23.92], [10.109, 0.738, 19.985], [2.697, 5.641, 16.001], [10.076, 5.934, 23.553], [10.065, 2.593, 18.157], [2.163, 4.186, 22.45], [4.828, 9.432, 23.547], [6.294, 2.436, 22.161], [1.048, 9.435, 22.165], [0.947, 4.257, 18.5], [7.486, 0.983, 20.244], [5.974, 4.181, 23.979], [7.556, 4.134, 20.248], [8.822, 2.44, 21.967], [4.826, 5.933, 23.555], [2.16, 0.686, 22.448], [3.573, 2.442, 21.969], [3.627, 5.863, 19.819], [7.415, 7.684, 22.449], [3.527, 2.474, 19.852], [1.044, 5.934, 22.158], [7.641, 8.036, 17.474], [7.006, 7.371, 14.715], [5.348, 6.44, 19.071], [8.939, 2.43, 19.91], [8.78, 4.192, 23.925], [3.576, 9.432, 21.963], [1.043, 2.435, 22.158], [5.771, 2.986, 17.387], [2.762, 5.412, 18.045], [10.165, 4.092, 20.165], [2.189, 9.623, 14.713], [2.818, 8.838, 16.625], [9.858, 8.911, 15.234], [10.075, 9.434, 23.554], [9.0, 5.77, 19.892], [0.725, 7.682, 23.975], [0.719, 0.686, 23.977], [4.825, 2.435, 23.554], [2.292, 4.223, 20.304], [0.723, 4.182, 23.975], [6.845, 3.731, 14.876], [3.532, 7.685, 23.918], [3.358, 9.537, 19.68], [10.074, 2.435, 23.552], [5.011, 0.917, 16.997], [0.898, 4.625, 16.386], [6.043, 7.854, 16.387], [6.299, 9.433, 22.156], [8.822, 5.936, 21.967], [3.79, 2.933, 13.309], [8.272, 9.492, 19.435], [0.077, 6.192, 18.721], [0.613, 0.738, 16.041], [4.006, 7.354, 15.926], [9.754, 6.301, 14.329], [6.898, 1.492, 14.122], [7.387, 5.262, 13.249], [3.124, 0.545, 16.424], [8.354, 8.662, 13.475], [2.009, 5.719, 14.05], [8.578, 0.622, 15.114], [1.046, 7.74, 14.001], [0.376, 4.183, 13.768], [6.856, 10.08, 12.841], [1.827, 9.56, 18.309], [4.06, 4.269, 15.239], [2.153, 2.485, 18.352], [5.944, 9.938, 16.097], [9.505, 6.729, 16.643]]}, "structure_after_r2SCAN": {"cell_angstrom": [10.5, 10.5, 29.0], "elements": "Si Si O O Si O O Si O Si Si Si O O O O Si Si O O O O Si O O O O O Si O Si O O O O O Si O Si O Si O O O O O O O O O Si O Si Si Si Si O Si O O O O O Si Si O O O O O O Si O O O O O O Hf O O O O O Hf O O Hf O Hf O O Hf O O O Hf Hf O Hf Hf O O Hf O O O O Hf Hf O Hf Hf Hf O O O O Hf O O O O O O O Hf O Hf Hf O O Hf O O O O Hf Hf Hf O Hf O O Y La O O O O Y La O Y O O Y La O O O O O La", "tags": "10011110111001011101001010100101101010011100011111101000111000010011101011221221211222222111112112122221121222212121111222111111212221212121112211111111111111111111", "positions_angstrom": [[5.519, 3.528, 15.862], [10.06, 7.42, 6.119], [2.42, 7.739, 7.258], [3.638, 8.161, 9.614], [9.686, 10.046, 15.865], [0.783, 3.364, 9.4], [6.297, 5.397, 10.095], [6.4, 3.985, 6.666], [5.634, 10.305, 10.362], [2.026, 0.35, 15.048], [8.589, 2.324, 11.211], [7.18, 6.887, 5.813], [9.618, 8.591, 7.171], [4.952, 1.085, 12.602], [2.889, 2.609, 8.182], [0.833, 9.468, 9.827], [1.156, 2.537, 10.775], [7.606, 4.737, 9.383], [6.654, 5.325, 5.723], [8.75, 5.837, 9.516], [2.307, 5.9, 5.462], [6.117, 7.909, 5.082], [4.94, 5.028, 10.906], [0.992, 3.598, 6.656], [4.072, 4.182, 9.846], [8.722, 7.001, 5.254], [0.116, 7.065, 10.58], [6.251, 1.048, 8.23], [8.091, 9.01, 7.536], [5.264, 4.206, 12.245], [3.432, 8.661, 8.108], [1.994, 1.18, 10.346], [4.472, 8.896, 12.112], [0.709, 1.144, 8.103], [8.018, 3.447, 10.224], [4.889, 4.062, 7.235], [9.322, 6.197, 10.995], [2.571, 5.163, 7.936], [4.986, 8.916, 5.708], [2.118, 8.029, 11.762], [1.606, 0.199, 9.095], [10.336, 8.879, 12.42], [0.806, 8.001, 5.215], [0.138, 6.085, 6.88], [6.625, 2.439, 6.085], [8.102, 2.612, 12.722], [7.932, 1.01, 10.521], [5.806, 5.059, 16.581], [2.095, 1.61, 14.109], [8.218, 7.016, 11.89], [3.642, 7.868, 11.193], [2.778, 10.134, 8.101], [0.66, 8.481, 11.095], [1.266, 2.675, 7.991], [3.678, 4.028, 8.302], [6.469, 0.862, 6.605], [9.63, 4.888, 11.892], [5.436, 10.189, 11.964], [4.529, 0.584, 18.923], [7.447, 4.266, 7.865], [7.717, 10.283, 6.549], [4.834, 8.659, 7.314], [3.55, 8.438, 5.021], [6.915, 0.268, 9.518], [1.484, 5.181, 6.711], [7.299, 7.582, 7.299], [1.959, 3.293, 11.937], [7.791, 9.491, 9.028], [10.195, 2.091, 11.365], [5.354, 0.035, 5.68], [4.196, 6.381, 11.39], [2.321, 7.546, 5.643], [4.339, 8.666, 17.883], [4.742, 3.672, 19.696], [3.49, 3.821, 23.842], [5.936, 7.315, 23.89], [9.559, 9.94, 17.47], [6.255, 5.563, 22.078], [7.372, 0.315, 22.357], [1.425, 7.098, 16.139], [3.535, 5.56, 21.881], [5.086, 1.812, 15.233], [2.701, 7.346, 20.156], [8.789, 9.063, 21.881], [7.373, 3.814, 22.364], [8.743, 7.315, 23.838], [3.489, 0.316, 23.833], [2.124, 7.312, 22.359], [5.931, 0.311, 23.882], [6.242, 4.458, 18.505], [7.869, 7.101, 20.258], [2.29, 0.35, 20.214], [0.745, 0.571, 18.36], [8.144, 4.992, 18.031], [8.737, 0.317, 23.834], [10.101, 0.408, 19.91], [2.656, 5.35, 15.937], [10.037, 5.563, 23.466], [10.03, 2.234, 18.052], [2.124, 3.814, 22.364], [4.789, 9.061, 23.461], [6.254, 2.065, 22.075], [1.009, 9.064, 22.079], [0.912, 3.903, 18.409], [7.455, 0.609, 20.14], [5.934, 3.81, 23.893], [7.522, 3.78, 20.164], [8.783, 2.068, 21.881], [4.786, 5.562, 23.469], [2.121, 0.315, 22.362], [3.534, 2.071, 21.883], [3.575, 5.517, 19.743], [7.376, 7.313, 22.363], [3.49, 2.13, 19.777], [1.005, 5.562, 22.072], [7.595, 7.726, 17.445], [6.989, 7.16, 14.679], [5.285, 6.121, 19.002], [8.902, 2.065, 19.821], [8.741, 3.821, 23.839], [3.537, 9.061, 21.877], [1.004, 2.064, 22.072], [5.756, 2.691, 17.337], [2.716, 5.069, 17.966], [10.134, 3.715, 20.071], [2.155, 9.279, 14.591], [2.788, 8.526, 16.511], [9.841, 8.575, 15.179], [10.036, 9.062, 23.468], [8.978, 5.404, 19.82], [0.686, 7.311, 23.889], [0.68, 0.315, 23.891], [4.786, 2.064, 23.468], [2.246, 3.859, 20.213], [0.684, 3.811, 23.889], [6.814, 3.496, 14.833], [3.493, 7.314, 23.832], [3.329, 9.186, 19.579], [10.035, 2.064, 23.466], [4.989, 0.628, 16.922], [0.858, 4.298, 16.3], [5.997, 7.583, 16.367], [6.26, 9.062, 22.07], [8.783, 5.565, 21.881], [3.764, 2.79, 13.26], [8.29, 9.125, 19.371], [0.057, 5.856, 18.67], [0.615, 0.417, 15.905], [3.98, 7.041, 15.841], [9.679, 5.921, 14.34], [6.911, 1.321, 14.066], [7.404, 5.136, 13.295], [3.131, 0.214, 16.277], [8.302, 8.552, 13.464], [1.963, 5.426, 13.995], [8.585, 0.256, 14.945], [0.963, 7.419, 13.924], [0.307, 3.882, 13.769], [6.824, 9.933, 12.76], [1.818, 9.241, 18.196], [4.025, 3.979, 15.205], [2.13, 2.14, 18.253], [5.972, 9.671, 16.062], [9.464, 6.43, 16.609]]}, "run_times": ["melt and quench of 2 cells with the learned potential PET-MAD, 64 runs (164 atoms): 2,555 to 6,030 s each on 4 vCPUs (AMD EPYC, Intel Xeon).", "r²SCAN relaxation, 128 runs (164 atoms): 91 to 1,056 s each on 16 vCPUs (AMD EPYC, Intel Xeon).", "HSE06 single point, 4 runs (164 atoms): 394 to 1,043 s each on 16 vCPUs (AMD EPYC, Intel Xeon)."]}